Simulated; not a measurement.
{"formula": "Y4Pt3Ag", "space_group": "R-3m", "property": "optical response and colour of a metal", "method": {"name": "r²SCAN", "program": "dft", "known_error": "In our tests on 21 metals, its reflectance near 633 nm missed the measured one by 4 percentage points in the median, but by 19 to 28 in copper, TiN and AuAl₂, and in an earlier test by 38 in VN."}, "notes": ["The spectrum is that of independent particles, without local fields or spin–orbit coupling. The free electrons' damping isn't calculated, but taken as 0.1 eV. The transitions between bands are smeared by 0.1 eV, and their lifetimes, which would smooth peaks and dips, are left out.", "A reflectance is a flat surface's at normal incidence, and the colour is that of its mirror reflection in daylight. They and ε are means over polarisations. The film is free-standing and has that mean ε, and the sunlight is AM1.5G. The sphere is far smaller than the wavelength, and a value for a range is a mean over photon energy. The dip is the lowest clear local minimum from 390 to 750 nm, and its place is only rough.", "The lowest plasmon is taken as the first energy at which ε₁ rises through zero with an ε₂ under 2, or under 5 if that zero is sharp. The strongest peak of energy loss can lie far higher. Over 8 eV ε₁ often grazes zero, so the plasmon can be many eV wide, and another zero could have counted. Its energy hasn't been tested against measurement.", "The remaining notes are on the crystal's structure and ground state.", "The crystal lies 50 meV per atom above another structure of this formula, one built by analogy with a form of Gd₄Pt₃Ag, in space group Pm."], "structure": {"cell": {"a": 4.965, "c": 24.398}, "sites": [["Y", "6c", 0, 0, 0.1219], ["Y", "6c", 0, 0, 0.3719], ["Pt", "3a", 0, 0, 0], ["Pt", "6c", 0, 0, 0.2454], ["Ag", "3b", 0, 0, 0.5]], "relaxed_in": "r²SCAN", "starting_structure": "a calculated one from the Alexandria database"}, "values": {"unscreened_plasma_energy_of_free_electrons_eV": 5.1, "least_unscreened_plasma_energy_over_polarisations_eV": 4.82, "polarisation_of_plasmon_and_onset": "none, as they are those of the mean ε", "lowest_plasmon_eV": 11.87, "interband_onset_eV": null, "reflectance_percent": {"450 nm": 32, "550 nm": 40, "633 nm": 50, "650 nm": 53}, "permittivity_at_633_nm": {"ε1": -3.5, "ε2": 7.3}, "dip_in_reflectance": {"wavelength_nm": 400, "reflectance_percent": 26}, "interband_ε2": {"0.5 eV": 58, "0.75 eV": 26, "1 eV": 14, "1.25 eV": 9.8, "1.5 eV": 8.3, "2 eV": 7.0, "3 eV": 5.7, "5 eV": 13}, "plasmonic_quality_−ε1/ε2_at_633_nm": 0.48, "colour_CIELAB": {"L*": 70, "a*": 5, "b*": 12, "C*": 13}, "sunlight_absorbed_by_an_opaque_piece_percent": 39, "daylight_through_a_10_nm_film_percent": 51, "width_of_hyperbolic_range_eV": 0.0, "absorption_of_a_small_sphere_in_water_um2_per_um3": {"400 to 700 nm": 29, "700 to 1350 nm": 7.8}, "mean_interband_ε2_from_800_to_2500_nm": 20}, "ground_state": {"method": "r²SCAN", "program": "dft", "energy_above_hull_meV_per_atom": 50, "magnetic_order": "none"}, "notes_on_the_results": {"notes": ["The free electrons' plasma energy is 5.10 eV (5.2 across c and 4.8 along c). The mean ε₁ first rises through zero at 2.43 eV, but with an ε₂ of 6.7 that is too damped to count as a plasmon. The lowest zero that is sharp, or has little loss, is the plasmon at 11.87 eV.", "Up to 8 eV, the mean ε₂ of the transitions between bands has a local peak of 13 at 5.0 eV. It is already over 1 at 0.3 eV, the lowest energy that is looked at, so no onset is given. A clear window, in which it stays under 1 just above the plasmon, is looked for only where the plasmon lies under 5 eV.", "At 633 nm, depending on the polarisation, it reflects 51% across c and 48% along c, a contrast of 3 points.", "Between 0.5 and 5 eV, a small sphere of it in water absorbs with its most prominent peak at 2.30 eV, where its cross-section for each volume is 31 μm² per μm³ and ε is −1.2 + 6.7i for the polarisation that absorbs most. The sphere's plasmon needs ε₁ near −3.5 and a small ε₂.", "From 2.32 eV to 2.47 eV, ε₁ is negative for one polarisation and positive for another. But to count as hyperbolic it has to be larger in size than ε₂ in both, and no such range is 0.05 eV wide. Within that stretch it comes nearest at 2.41 eV, where ε is −0.48 + 6.4i across c and 0.56 + 7.5i along c."]}, "run_times": {"this_property": ["r²SCAN single point with independent-particle optics (8 atoms, 392 k-points, 145 bands, k·p interpolation between the k-points): 84 s on 4 vCPUs (Intel Xeon)."]}}